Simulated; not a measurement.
{"formula": "Pb4TiO6", "space_group": "Cc", "property": "Pockels effect", "method": {"name": "r²SCAN perturbation theory for χ⁽²⁾, the Raman tensors, the Born charges and the vibrations at Γ, in a clamped cell at 0 K and at low optical frequency", "program": "The DFT code, with our own scripts for combining those by Veithen, Gonze and Ghosez's formula", "known_error": "In our tests on ten bulk crystals with gaps over 1.5 eV in r²SCAN, a main entry was typically 16% from the measured one and 0.6 to 1.3 times it, but three or four times off against films of AlN and GaN, and other entries were rougher."}, "notes": ["r is in Voigt's notation, with x along a, y along b and z normal to both. Symmetry gives the entries that aren't listed, and all change sign in the inverted crystal.", "Each largest value is over all polarisations of the light and directions of the field. The field's sense, which isn't given, is the one that makes r positive, and its parts' signs follow that.", "A field E changes the refractive index n by −n³rE/2.", "The electrons' and the ions' parts are given for the six largest entries only.", "Where a cation has a lone pair, as Pb, Bi and Sn can, r²SCAN can greatly overstate the polar distortion, as it did in PbTiO₃ and Sn₂P₂S₆.", "The values leave out spin–orbit coupling.", "The remaining notes are on the crystal's structure and ground state.", "The gap in r²SCAN is typically 20 to 30% too narrow, by our tests.", "With spin–orbit coupling a gap in r²SCAN is usually too narrow, so it needn't be nearer the real one than the gap without."], "values": {"largest_r_pm_per_V": 5.93, "largest_n3r_pm_per_V": 71.0, "largest_n3r_over_the_permittivity_along_the_field_pm_per_V": 2.76, "of_the_largest_r": {"light_polarised": "at θ = 9° from z and φ = 180° from x", "field": "at θ = 8° from z and φ = 180° from x", "electrons_part_pm_per_V": 0.81, "ions_part_pm_per_V": 5.12, "clamped_permittivity_along_the_field": 28.8, "vibrations_that_give_most": [{"frequency_cm-1": 21, "part_pm_per_V": 2.14, "kinetic_energy": "92% on Pb"}, {"frequency_cm-1": 73, "part_pm_per_V": 1.91, "kinetic_energy": "84% on Pb and 13% on O"}, {"frequency_cm-1": 92, "part_pm_per_V": 1.38, "kinetic_energy": "50% on Pb and 42% on O"}]}, "of_the_largest_n3r_over_the_permittivity": {"light_polarised": "at θ = 82° from z and φ = 180° from x", "field": "at θ = 79° from z and φ = 180° from x", "refractive_index": 2.282, "r_pm_per_V": 4.05, "electrons_part_pm_per_V": 1.07, "ions_part_pm_per_V": 2.98, "clamped_permittivity_along_the_field": 17.4, "vibrations_that_give_most": [{"frequency_cm-1": 39, "part_pm_per_V": -0.68, "kinetic_energy": "72% on Pb and 25% on O"}, {"frequency_cm-1": 92, "part_pm_per_V": 0.63, "kinetic_energy": "50% on Pb and 42% on O"}]}, "r_pm_per_V": {"r33": 5.8, "r11": -3.7, "r23": -2.35, "r13": 1.92, "r62": 1.73, "r31": -0.7, "r53": -0.53, "r42": -0.25, "r51": 0.24, "r21": -0.04}, "electrons_parts_pm_per_V": {"r33": 1.28, "r11": -1.03, "r23": -0.34, "r13": 0.31, "r62": 0.41, "r31": 0.99}, "ions_parts_pm_per_V": {"r33": 4.52, "r11": -2.67, "r23": -2.01, "r13": 1.62, "r62": 1.32, "r31": -1.7}, "refractive_indices_for_light_polarised": {"along b": 2.191, "at θ = 55° from z and φ = 180° from x": 2.277, "at θ = 35° from z and φ = 0° from x": 2.298}}, "structure": {"cell": {"a": 10.352, "b": 6.682, "c": 12.624, "beta": 106.59}, "sites": [["Pb", "4a", 0, 0.1479, 0], ["Pb", "4a", 0.0874, 0.3213, 0.3083], ["Pb", "4a", 0.2332, 0.2401, 0.6434], ["Pb", "4a", 0.3548, 0.1633, 0.9696], ["Ti", "4a", 0.3621, 0.2651, 0.2277], ["O", "4a", 0.0042, 0.3694, 0.8143], ["O", "4a", 0.073, 0.2791, 0.4838], ["O", "4a", 0.2187, 0.1066, 0.1679], ["O", "4a", 0.3084, 0.4192, 0.329], ["O", "4a", 0.3952, 0.4001, 0.1093], ["O", "4a", 0.3936, 0.1208, 0.5697]], "relaxed_in": "r²SCAN", "starting_structure": "a calculated one from the Alexandria database"}, "ground_state": {"method": "r²SCAN", "program": "dft", "energy_above_hull_meV_per_atom": 101, "magnetic_order": "none"}, "notes_on_the_results": {"notes": ["The electrons' response keeps r²SCAN's own gap, which is about 2.8 eV on its k-mesh, though a mesh can miss the band edges. The cell is clamped, as above its acoustic resonances, so the part that a piezoelectric strain adds is left out.", "An assumed error of 0.06 eV/Å² in the force constants could change the largest r by about 1.15 pm/V.", "The product n³r is largest for about the same light and field as r.", "An assumed error of 0.06 eV/Å² in the force constants could change the r in the largest n³r over the permittivity by about 0.41 pm/V."]}, "run_times": {"this_property": ["r²SCAN DFPT Raman tensors and χ⁽²⁾ with their ground state (22 atoms, 32 k-points, further k-points of its own for the field's response): 1.9 min on 16 vCPUs (AMD EPYC).", "r²SCAN DFPT Γ-point phonons, permittivity and Born charges with their ground state (22 atoms, 42 k-points, further k-points of its own for the field's response): 2.2 min on 16 vCPUs (AMD EPYC).", "Together these used 66 vCPU-minutes."]}}